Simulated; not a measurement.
{"formula": "CsInHfF6", "space_group": "P312", "property": "effective masses", "method": {"name": "r²SCAN without spin–orbit coupling or phonons, as the bare bands' conductivity masses, averaged over each edge's carriers at 300 K", "program": "The DFT code and BoltzTraP2 26.3.1", "known_error": "We have no test on bands as narrow as its holes', whose masses depend strongly on the functional, and whose real carriers often hop as small polarons, while in our tests the electrons' masses of 12 semiconductors were 8% off HSE06's."}, "notes": ["A carrier's mass is the harmonic mean over directions.", "The distance to the next band is the least at one k-point, among the states within 0.1 eV of the edge.", "Spin–orbit coupling on its heavy atoms can change the masses markedly.", "Coordinates of k are in the reciprocal axes of the conventional cell.", "The remaining notes are on the crystal's structure and ground state.", "The gap of a halide in r²SCAN is typically 25 to 35% too narrow, by our tests."], "structure": {"cell": {"a": 6.578, "c": 5.638}, "sites": [["Cs", "1a", 0, 0, 0], ["In", "1d", "1/3", "2/3", 0.5], ["Hf", "1f", "2/3", "1/3", 0.5], ["F", "6l", 0.4164, 0.0775, 0.6992]], "relaxed_in": "r²SCAN", "starting_structure": "a calculated one from the Alexandria database"}, "values": {"electron_mass_mₑ": 1.3, "electron_masses_by_direction_mₑ": {"in the ab plane": 3.2, "along c": 0.6}, "electron_density_of_states_mass_mₑ": 1.7, "effective_density_of_conduction_states_at_300_K_per_cm3": 5.8e+19, "conduction_bottom_at": "A", "distance_to_the_next_conduction_band_eV": 1.48, "hole_mass_mₑ": 6.7, "hole_masses_by_direction_mₑ": {"in the ab plane": 5.8, "along c": 10}, "hole_density_of_states_mass_mₑ": 9.0, "effective_density_of_valence_states_at_300_K_per_cm3": 6.8e+20, "valence_top_at": "near k = (0.34, 0.3, 0.49)", "distance_to_the_next_valence_band_eV": 2.74}, "ground_state": {"method": "r²SCAN", "program": "dft", "energy_above_hull_meV_per_atom": 82, "magnetic_order": "none"}, "run_times": {"this_property": ["r²SCAN single point with band energies, 3 runs (9 atoms, 4×4×4 k-mesh): from 11 s (bands at 1 k-point) to 35 s (bands at 92 k-points) on 4 vCPUs (Intel Xeon), summing to 64 s.", "r²SCAN single point with band energies, 3 runs (9 atoms, 4×4×4 k-mesh): from 15 s (bands at 226 k-points) to 31 s (bands at 320 k-points) on 16 vCPUs (Intel Xeon), summing to 75 s.", "BoltzTraP2, band interpolation and Boltzmann transport (9 atoms, 2 bands, 322 irreducible k-points): 4 s on 4 vCPUs (AMD EPYC).", "Together these used 25 vCPU-minutes."]}}